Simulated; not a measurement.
{"formula": "FeAl2Se4", "space_group": "I-4", "property": "band gap", "method": {"name": "HSE06, without phonons or spin–orbit coupling", "program": "dft", "known_error": "In our tests on 44 magnetic insulators of 3d metals, HSE06 missed the measured gap, mostly an edge of absorption, by 0.7 eV on average, and was usually too wide."}, "notes": ["Whether the gap is direct is judged in the zone of the magnetic cell, which is twice as large as the crystal's primitive cell and folds its bands.", "HSE06 can open a false gap in a magnetic chalcogenide, pnictide or intermetallic compound of V, Cr, Fe, Co or Ni that is really a metal, or make a real gap far too wide: in one of our tests three times the measured one.", "Excitations within a partly filled d shell can absorb light far below this gap.", "The remaining notes are on the crystal's structure and ground state.", "r²SCAN can choose the wrong magnetic order, or give one to a crystal that really has none."], "values": {"band_gap_eV": 2.88, "gap_type": "indirect", "least_direct_gap_eV": 3.02}, "structure": {"cell": {"a": 5.661, "c": 10.698}, "sites": [["Fe", "2a", 0, 0, 0], ["Al", "2b", 0, 0, 0.5], ["Al", "2c", 0, 0.5, 0.25], ["Se", "8g", 0.2414, 0.2479, 0.63]], "relaxed_in": "r²SCAN", "starting_structure": "a calculated one from the Alexandria database"}, "ground_state": {"method": "r²SCAN", "program": "dft", "energy_above_hull_meV_per_atom": 13, "band_gap_eV": 0.73, "magnetic_order": "antiferromagnetic"}, "run_times": {"this_property": ["HSE06 single point with band energies (14 atoms, 24 k-points, bands at 6 k-points, spin-polarised): 89 s on 16 vCPUs (AMD EPYC)."]}}